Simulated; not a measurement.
{"formula": "Y2Cu2SnGe", "space_group": "P3m1", "property": "Bader charges", "method": {"name": "r²SCAN, with Bader's analysis of the density", "program": "our DFT code", "known_error": "In our tests on over 100 crystals, our DFT code's and VASP's mean charges of an element differed by 0.01 e in the median, and by about 0.3 e at most, in perchlorates, where our DFT code's match a calculation with all the electrons."}, "notes": ["Sites are numbered by element in the order of the structure's list, and are given only where an element's atoms differ by 0.05 e or more.", "A Bader charge is not an oxidation state: in a salt it's usually smaller, and in an alloy it also counts how the atoms share the space.", "Our own script averages the atoms' charges, and gives any maximum of the density on a bond between two like atoms of a non-metal or metalloid to those atoms.", "Electrons between the atoms, as in an electride, count as an atom's unless the density has a maximum there.", "The values leave out spin–orbit coupling."], "values": {"mean_charges_e": {"Y": 1.66, "Cu": -0.57, "Sn": -1.0, "Ge": -1.18}, "charges_of_unlike_sites_e": {"Cu1": -0.52, "Cu2": -0.62}, "mean_basin_volumes_Å3": {"Y": 15.7, "Cu": 17.9, "Sn": 28.6, "Ge": 25.1}}, "structure": {"cell": {"a": 4.383, "c": 7.27}, "sites": [["Y", "1a", 0, 0, 0], ["Y", "1a", 0, 0, 0.4823], ["Cu", "1b", "1/3", "2/3", 0.1949], ["Cu", "1c", "2/3", "1/3", 0.6734], ["Sn", "1b", "1/3", "2/3", 0.762], ["Ge", "1c", "2/3", "1/3", 0.268]], "relaxed_in": "r²SCAN", "starting_structure": "a calculated one from the Open Quantum Materials Database"}, "ground_state": {"method": "r²SCAN", "program": "our DFT code", "energy_above_hull_meV_per_atom": 34, "magnetic_order": "none"}, "run_times": {"this_property": ["Our DFT code, r²SCAN single point with Bader charges (6 atoms, 847 k-points): 34 s on 4 vCPUs (AMD EPYC)."]}}